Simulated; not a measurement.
{"material": "amorphous Si₈₈Zr₁₂ oxynitride with 72% N", "nominal_atomic_percent": {"N": 42.86, "O": 16.67, "Si": 35.62, "Zr": 4.86}, "how_its_cells_were_made": "The learned potential PET-MAD-S 1.6 cooled 6 melts of about 100 atoms (starting temperature 3600 to 4200 K) at 79 to 93 K/ps, with its pressure corrected to DFT's, to 45% of their starting temperature, and then to 300 K in a few ps. VASP, in r²SCAN+rVV10 without spin, then relaxed each glass's atoms and volume at 0 K. Springs kept the hot anions from pairing. So fast a quench leaves more disorder than a real glass has, and the composition may really crystallise or unmix.", "cell": "Number 6 of 6. One cell's values scatter about the glass's.", "atoms_in_the_cell": {"N": 42, "O": 17, "Si": 35, "Zr": 5}, "structure": {"method": "A learned potential's quench, last relaxed in r²SCAN+rVV10 by our DFT code.", "cubic_cell_side_angstrom": 10.457, "positions_angstrom": {"N": [[9.38, 6.06, 5.47], [6.44, 0.71, 4.56], [5.89, 9.98, 0.13], [10.1, 2.69, 1.78], [4.59, 1.09, 6.78], [9.95, 1.32, 9.67], [8.04, 0.57, 1.53], [4.12, 2.58, 9.89], [7.58, 3.18, 2.89], [7.4, 4.06, 6.04], [9.34, 1.27, 3.78], [3.19, 4.71, 8.45], [9.71, 7.66, 7.71], [8.42, 3.62, 8.63], [3.57, 9.07, 5.37], [4.21, 6.97, 3.72], [1.12, 5.46, 7.37], [2.54, 2.96, 6.54], [9.4, 8.43, 2.63], [4.02, 2.07, 4.18], [10.09, 2.43, 6.69], [6.61, 6.72, 5.96], [7.19, 1.66, 7.0], [0.85, 9.07, 9.53], [3.54, 8.2, 0.49], [6.24, 8.48, 3.93], [1.97, 0.7, 5.84], [5.38, 1.65, 1.84], [9.47, 5.58, 2.55], [8.63, 9.37, 9.89], [5.91, 9.33, 7.03], [3.21, 9.33, 8.33], [7.44, 4.95, 0.66], [2.58, 2.32, 1.77], [1.44, 2.67, 4.23], [4.37, 9.91, 2.75], [9.42, 6.82, 10.45], [1.14, 7.47, 1.77], [7.07, 5.67, 3.73], [6.03, 4.09, 8.7], [3.11, 4.68, 2.96], [6.96, 7.39, 8.97]], "O": [[9.77, 3.84, 4.33], [0.57, 3.67, 9.05], [2.01, 6.77, 9.55], [1.29, 5.96, 4.36], [3.42, 5.38, 5.71], [0.22, 10.31, 1.32], [4.59, 7.31, 7.44], [1.69, 4.74, 0.31], [4.44, 5.23, 0.23], [7.05, 2.22, 10.33], [1.76, 1.24, 8.9], [1.51, 9.64, 3.53], [7.04, 7.66, 0.93], [10.21, 10.31, 7.47], [8.72, 9.29, 5.58], [3.5, 0.36, 0.35], [0.85, 8.62, 5.81]], "Si": [[3.94, 1.89, 0.93], [9.82, 8.15, 9.41], [9.95, 6.99, 1.69], [10.29, 6.33, 6.85], [2.84, 3.03, 3.29], [7.27, 3.76, 9.89], [2.47, 8.37, 9.57], [7.02, 8.76, 10.13], [9.83, 2.74, 8.34], [6.54, 1.0, 0.79], [6.23, 7.59, 7.38], [9.92, 9.0, 6.58], [10.22, 5.41, 4.1], [4.19, 8.84, 7.01], [4.34, 9.56, 1.03], [2.98, 5.78, 4.21], [4.51, 8.69, 3.93], [7.83, 4.79, 2.44], [7.68, 5.56, 5.4], [0.55, 0.16, 8.83], [2.63, 4.62, 6.89], [1.11, 2.2, 5.93], [5.12, 0.99, 3.43], [0.57, 9.01, 2.35], [4.47, 4.2, 9.42], [6.13, 0.48, 6.36], [7.68, 6.5, 10.39], [0.01, 2.56, 3.46], [9.32, 0.16, 0.4], [7.07, 3.32, 7.52], [8.59, 1.99, 2.35], [1.66, 5.17, 9.11], [1.95, 9.63, 5.11], [5.99, 6.85, 4.27], [3.44, 1.71, 5.75]], "Zr": [[8.03, 9.53, 3.72], [3.7, 0.92, 8.62], [8.09, 2.31, 5.18], [1.08, 2.66, 0.38], [2.98, 6.19, 1.22]]}}, "density": {"method": "The volume that VASP's r²SCAN+rVV10 gave after the learned potential's quench.", "known_error": "It was 4% from the measured density (root mean square) in 45 oxide glasses and dense films.", "g_per_cm3": 3.34}, "thermal_conductivity": {"method": "Calculated by the harmonic theory of Allen and Feldman, in r²SCAN+rVV10 without spin, by our plane-wave PAW DFT code. That relaxed the cell's atoms again at its volume, to 0.003 eV/Å, and found its force constants by perturbation theory, at 500 eV and Γ. They were interpolated to 4×4×4 wavevectors, with the long-ranged forces of the Born charges. A mode's diffusivity sums its couplings to the others by the heat flux, and we gave that sum's delta function a Gaussian's standard deviation of 1.7 meV, which is four spacings of the lower half of the modes. The modes have Bose–Einstein statistics, and the structure is frozen at every temperature. Anharmonicity, the long free paths of sound waves, any electrons' heat and a film's interfaces are left out.", "known_error": "It usually reads low, and it failed its check on films. For about 55 bulk oxide glasses at room temperature, it gave a median 0.8 of the measured value, and 0.65 to 1.1 for eight in ten. About a quarter of those were measured as diffusivities, which we multiplied by our own heat capacities. For 19 oxide and nitride films the median was 0.8 too, but that range was 0.5 to 1.6, and it predicted the changes between one laboratory's films no better than assuming none. In–Zn and In–Ga–Zn oxides read 0.45 to 0.75, and no oxide of Hf or Zr could be checked. Other temperatures are nearly unchecked, and the cold values can be much lower still, as Si₃N₄'s was at 100 K.", "cautions": ["Some of these results are doubtful; see the notes after them."], "at_300_k_w_per_m_k": 1.11, "along_x_y_and_z_at_300_k_w_per_m_k": [1.05, 1.12, 1.15], "by_temperature_w_per_m_k": {"100 K": 0.428, "150 K": 0.668, "200 K": 0.855, "250 K": 0.997, "300 K": 1.11, "400 K": 1.26, "500 K": 1.35, "600 K": 1.41}, "notes_on_the_results": {"cautions": ["In this cell, halving or doubling the Gaussian changes the value at 100 K by 12%."]}}, "dielectric_response": {"method": "Perturbation theory in r²SCAN+rVV10 by our DFT code, on a shifted 2×2×2 mesh, with the ions' part from the harmonic modes at Γ. One soft mode can dominate that part in a cell.", "known_error": "These weren't themselves checked against measurements. In 356 oxide cells both constants were a median 2% above those of a method in VASP, whose static constant erred by about 25% against measured oxides. That one was 1.6 to 1.8 times too high for five of nine films with much La or Zr, and only 0.4 to 0.6 of the four highest measured constants, those of Nb₂O₅, SrTa₂O₆, LaLuO₃ and a bismuth borate.", "electronic_dielectric_constant": 4.09, "static_dielectric_constant": 9.57, "mean_born_charges_e": {"N": -2.48, "O": -2.09, "Si": 3.32, "Zr": 4.71}}, "run_times": ["r²SCAN+rVV10 relaxation, perturbation theory with a field and Allen–Feldman sums in our DFT code (99 atoms): 371 s on 16 vCPUs (AMD EPYC)."]}